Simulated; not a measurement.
{"material": "amorphous SiO₂/largely crystalline HfO₂ with an oxide layer of 50% Ba and 50% Sc", "family": "dipole layers between amorphous silica and largely crystalline hafnia", "design": {"dopant": "Sc", "codopant": "Ba", "share": 50}, "added_cations_1e14_per_cm2": {"Ba": 3.63, "Sc": 3.63}, "method": "Learned potentials made this structure. NEP89 quenched the two films, and PET-MAD relaxed them, and then, with every mass set to 25 u, melted the middle of the stack at 5000 K, held it at 3200 K for 4.5 ps, cooled it to 1400 K in 9 ps and then to 100 K, and relaxed it. r²SCAN at 500 eV (PAW, Γ point, dipole correction) then relaxed it for up to 12 steps, towards 0.12 eV/Å. Atoms tagged 0 stayed where the potentials put them, and those tagged 2 moved as one body. The undoped stacks' and crystalline oxides' values were calculated beforehand in the DFT code, with the same PAW files. A threshold shift is the vacuum step of a blank, which is the same stack with a layer of HfO₂, less this stack's.", "check_against_measurements": "This method missed its check: for six elements, differences between mean shifts were 0.32 V off, where 0.25 was allowed and predicting no change gives 0.44. That supports a large change's direction, and not its size. The other quantities are unchecked. No measured shift was compared for Ba. Measured with Sc alone, in other stacks: −0.05 V for a whole film of its oxide, with fixed charge taken out (Adachi et al., ECS Transactions 11(4), 157, 2007).", "limits": "There is no silicon channel, gate metal or fixed charge, and the layer was put at the interface by hand. The potentials have no explicit long-range electrostatics. PET-MAD's energies favour large dipoles more than r²SCAN's do, so it probably exaggerates differences between layers. The slab's free faces can set its gap. The melt's height is fixed by an assumed volume for each oxide, which the added thickness mostly repeats.", "note": "This is one small glass. Its step scatters from glass to glass by 0.6 to 1.2 V, depending on the layer, so only the mean of many is a prediction. A state's shares are as the DFT code divides it among the atoms, and another division would give other shares.", "zero_of_the_shifts": "The blank only adds HfO₂ to HfO₂, which should shift nothing, yet its vacuum step lies 0.26 ± 0.05 V from that of the stack with no layer, for an unknown cause. So the zero of these shifts is unsure by about that much, and those from the blank were mostly more negative than the measured ones.", "threshold_shift_of_all_cells_V": {"mean": -0.88, "standard_error": 0.081, "cells": 128, "mean_from_the_stack_with_no_layer": -0.615}, "r2SCAN": {"vacuum_step_hafnia_less_silica_eV": -0.927, "slab_gap_eV": 3.884, "highest_filled_state_shares": {"O": 0.95, "Si": 0.03, "Hf": 0.0, "Sc": 0.0, "Ba": 0.02}, "lowest_empty_state_shares": {"O": 0.48, "Si": 0.03, "Hf": 0.09, "Sc": 0.32, "Ba": 0.08}, "threshold_shift_V": 0.193, "largest_force_left_eV_per_angstrom": 0.381, "dopants": {"Ba": {"effective_coordination_number": 5.6, "oxygen_bond_angstrom": 2.71, "share_of_its_oxygens_on_Si": 0.62, "share_of_its_oxygens_on_Hf": 0.43}, "Sc": {"effective_coordination_number": 4.44, "oxygen_bond_angstrom": 2.045, "share_of_its_oxygens_on_Si": 0.4, "share_of_its_oxygens_on_Hf": 0.53}}, "Si_O_Si_bridges": 43, "oxygens_on_one_Si": 10, "O_O_bonds": 0}, "structure_from_the_learned_potentials": {"cell_angstrom": [10.5, 10.5, 29.0], "elements": "O O Si O O O O O O O Si O O O Si Si O O Si Si O O Si Si O O Si O Si Si O Si Si Si Si Si O Si Si O Si O Si O O O O O Si O O O O O O Si O O O O O O O Si O O Si O O O O O O Hf Hf Hf O O O Hf O O O O O Hf O O O Hf Hf Hf O O O Hf O O O O O Hf O O O O O O O Hf O O O O Hf O Hf O O Hf Hf O O O Hf O O O O O Hf O Hf Hf Hf Hf O Hf O O O Hf O Hf Sc Ba O Ba O O Sc O O O Sc O Ba O Sc O Ba O", "tags": "101000101101001011110110100000111000111111111010111100001000001000010111221122212111221111121222212112122121221211111212211122222221111211122221111111111111111111", "positions_angstrom": [[8.476, 8.658, 9.993], [10.096, 2.97, 6.036], [1.152, 9.722, 11.195], [10.276, 7.886, 8.159], [8.275, 9.634, 7.515], [0.673, 5.413, 7.277], [7.84, 2.041, 9.69], [6.567, 9.819, 5.371], [0.969, 6.335, 9.723], [1.004, 0.646, 11.939], [7.968, 6.648, 6.385], [8.584, 4.624, 13.882], [10.433, 0.871, 7.58], [6.603, 4.826, 8.377], [6.491, 7.483, 12.283], [10.237, 1.318, 6.025], [3.485, 2.135, 13.93], [10.005, 2.82, 10.979], [7.36, 1.206, 11.028], [3.853, 4.975, 11.015], [8.426, 7.992, 5.529], [3.475, 2.079, 11.253], [9.305, 5.14, 15.255], [3.906, 7.888, 7.935], [3.501, 6.535, 11.085], [9.047, 0.356, 5.401], [1.273, 0.52, 8.411], [5.052, 3.951, 6.555], [8.095, 9.594, 5.903], [8.754, 8.41, 8.467], [5.368, 4.557, 10.649], [3.827, 8.109, 10.958], [3.174, 2.599, 9.703], [2.573, 0.771, 5.871], [4.541, 2.48, 7.006], [5.128, 10.182, 6.036], [2.579, 9.009, 11.551], [0.128, 1.994, 12.273], [8.824, 9.228, 11.432], [7.802, 8.498, 12.453], [6.721, 5.197, 10.015], [5.116, 8.362, 11.918], [2.97, 2.872, 12.636], [2.894, 4.191, 9.955], [3.484, 4.425, 12.508], [2.347, 10.496, 7.307], [6.283, 2.05, 15.016], [4.578, 6.407, 7.786], [8.918, 3.219, 9.815], [8.171, 4.557, 10.416], [6.77, 6.591, 10.915], [7.156, 2.184, 12.311], [7.896, 7.128, 7.954], [5.435, 1.147, 6.718], [3.135, 2.264, 6.21], [9.962, 4.317, 6.998], [6.145, 0.24, 10.862], [4.354, 2.448, 8.612], [2.32, 7.533, 7.696], [6.473, 6.124, 6.027], [8.878, 5.3, 6.274], [1.109, 0.936, 5.19], [4.102, 8.486, 9.428], [0.96, 6.769, 8.171], [9.624, 3.639, 8.445], [4.681, 8.892, 6.921], [5.628, 5.337, 7.178], [1.85, 1.855, 9.151], [3.78, 10.468, 5.112], [10.397, 8.806, 11.777], [1.344, 3.06, 12.649], [1.01, 9.948, 9.601], [5.822, 5.67, 21.878], [7.077, 2.168, 23.459], [8.917, 3.956, 18.327], [5.928, 1.967, 19.674], [8.545, 5.672, 22.064], [5.822, 2.168, 21.877], [5.785, 0.419, 23.834], [3.099, 7.53, 17.788], [5.783, 7.424, 23.833], [1.902, 0.374, 19.981], [2.238, 2.201, 18.243], [1.891, 7.496, 16.201], [0.53, 3.92, 23.825], [9.661, 7.42, 22.352], [4.303, 6.75, 16.115], [9.922, 7.373, 20.245], [9.924, 5.782, 18.229], [3.234, 0.347, 18.291], [8.815, 0.6, 18.316], [7.079, 9.166, 23.459], [4.641, 0.395, 20.156], [3.297, 2.171, 22.073], [5.825, 9.165, 21.876], [9.659, 3.92, 22.351], [0.531, 0.419, 23.826], [7.139, 7.517, 19.993], [8.547, 9.169, 22.065], [4.954, 3.853, 20.13], [7.636, 2.452, 18.767], [4.409, 7.423, 22.363], [9.533, 9.028, 18.337], [8.226, 7.418, 23.882], [2.971, 3.92, 23.885], [4.629, 7.445, 20.322], [5.783, 3.922, 23.834], [2.024, 4.016, 19.983], [8.224, 3.92, 23.878], [1.822, 9.169, 23.459], [9.913, 3.955, 20.176], [0.529, 7.42, 23.826], [1.805, 9.422, 17.941], [10.15, 2.239, 18.232], [5.806, 5.821, 19.814], [4.42, 5.78, 18.439], [0.922, 2.18, 19.811], [0.573, 5.664, 21.869], [0.428, 5.331, 14.967], [1.823, 5.668, 23.458], [7.078, 5.67, 23.459], [2.012, 5.454, 17.837], [4.803, 2.227, 18.057], [9.301, 0.444, 16.446], [9.66, 0.421, 22.353], [3.294, 9.172, 22.073], [2.97, 0.421, 23.888], [3.295, 5.672, 22.072], [0.57, 2.168, 21.871], [8.226, 0.419, 23.881], [4.411, 0.421, 22.364], [9.88, 0.448, 20.141], [8.452, 7.234, 18.517], [0.679, 9.163, 19.684], [5.786, 9.055, 19.687], [4.411, 3.922, 22.362], [4.408, 9.088, 18.202], [3.402, 3.97, 18.415], [7.008, 0.091, 19.182], [0.572, 9.165, 21.871], [8.543, 2.169, 22.065], [1.824, 2.17, 23.457], [2.969, 7.42, 23.886], [0.829, 5.732, 19.703], [4.502, 2.233, 15.873], [5.186, 0.331, 13.119], [8.544, 6.46, 15.871], [0.836, 2.068, 15.871], [8.75, 0.326, 11.441], [9.743, 1.856, 13.592], [2.311, 5.615, 15.801], [7.386, 5.29, 18.652], [3.401, 0.671, 16.316], [9.112, 3.845, 16.281], [7.897, 2.715, 14.066], [1.915, 7.449, 19.564], [0.102, 5.609, 11.795], [3.353, 3.866, 16.301], [6.231, 6.922, 15.812], [6.26, 6.934, 13.756], [10.223, 8.661, 15.778], [6.933, 7.956, 17.376]]}, "structure_after_r2SCAN": {"cell_angstrom": [10.5, 10.5, 29.0], "elements": "O O Si O O O O O O O Si O O O Si Si O O Si Si O O Si Si O O Si O Si Si O Si Si Si Si Si O Si Si O Si O Si O O O O O Si O O O O O O Si O O O O O O O Si O O Si O O O O O O Hf Hf Hf O O O Hf O O O O O Hf O O O Hf Hf Hf O O O Hf O O O O O Hf O O O O O O O Hf O O O O Hf O Hf O O Hf Hf O O O Hf O O O O O Hf O Hf Hf Hf Hf O Hf O O O Hf O Hf Sc Ba O Ba O O Sc O O O Sc O Ba O Sc O Ba O", "tags": "101000101101001011110110100000111000111111111010111100001000001000010111221122212111221111121222212112122121221211111212211122222221111211122221111111111111111111", "positions_angstrom": [[8.447, 8.627, 9.99], [10.096, 2.97, 6.036], [1.158, 9.65, 11.17], [10.276, 7.886, 8.159], [8.275, 9.634, 7.515], [0.673, 5.413, 7.277], [7.86, 1.91, 9.61], [6.567, 9.819, 5.371], [1.014, 6.368, 9.713], [1.02, 0.561, 11.947], [7.968, 6.648, 6.385], [8.588, 4.843, 13.557], [10.433, 0.871, 7.58], [6.603, 4.826, 8.377], [6.498, 7.36, 12.308], [10.237, 1.318, 6.025], [3.569, 2.03, 13.714], [10.055, 2.713, 10.844], [7.361, 1.15, 10.994], [3.844, 4.964, 10.953], [8.426, 7.992, 5.529], [3.493, 2.043, 11.125], [9.377, 5.263, 14.923], [3.906, 7.888, 7.935], [3.524, 6.518, 11.031], [9.047, 0.356, 5.401], [1.273, 0.52, 8.411], [5.052, 3.951, 6.555], [8.095, 9.594, 5.903], [8.754, 8.41, 8.467], [5.35, 4.516, 10.606], [3.861, 8.088, 10.952], [3.141, 2.614, 9.638], [2.573, 0.771, 5.871], [4.541, 2.48, 7.006], [5.128, 10.182, 6.036], [2.584, 8.952, 11.538], [0.159, 1.942, 12.15], [8.801, 9.166, 11.434], [7.817, 8.405, 12.485], [6.726, 5.136, 10.018], [5.146, 8.282, 11.932], [3.016, 2.823, 12.486], [2.863, 4.201, 9.897], [3.482, 4.393, 12.437], [2.347, 10.496, 7.307], [6.4, 2.203, 14.826], [4.578, 6.407, 7.786], [8.894, 3.122, 9.763], [8.141, 4.431, 10.404], [6.803, 6.525, 10.91], [7.213, 2.21, 12.196], [7.896, 7.128, 7.954], [5.435, 1.147, 6.718], [3.135, 2.264, 6.21], [9.962, 4.317, 6.998], [6.158, 0.159, 10.893], [4.354, 2.448, 8.612], [2.32, 7.533, 7.696], [6.473, 6.124, 6.027], [8.878, 5.3, 6.274], [1.109, 0.936, 5.19], [4.129, 8.494, 9.424], [0.96, 6.769, 8.171], [9.624, 3.639, 8.445], [4.681, 8.892, 6.921], [5.628, 5.337, 7.178], [1.816, 1.882, 9.097], [3.78, 10.468, 5.112], [10.388, 8.749, 11.762], [1.39, 2.982, 12.538], [1.018, 9.935, 9.587], [5.991, 5.702, 21.316], [7.246, 2.2, 22.898], [9.163, 3.947, 17.86], [6.096, 2.0, 19.174], [8.714, 5.705, 21.503], [5.992, 2.201, 21.316], [5.954, 0.452, 23.273], [2.891, 7.924, 17.196], [5.952, 7.457, 23.272], [2.044, 0.473, 19.502], [2.447, 2.333, 17.743], [1.543, 7.608, 15.762], [0.699, 3.953, 23.264], [9.83, 7.453, 21.791], [4.021, 7.058, 15.645], [10.071, 7.402, 19.669], [10.263, 5.729, 17.711], [3.445, 0.49, 17.884], [8.892, 0.644, 17.791], [7.248, 9.199, 22.898], [4.795, 0.457, 19.622], [3.466, 2.204, 21.512], [5.995, 9.198, 21.314], [9.829, 3.953, 21.79], [0.7, 0.452, 23.265], [7.375, 7.533, 19.531], [8.716, 9.202, 21.504], [5.086, 3.948, 19.611], [7.834, 2.501, 18.342], [4.578, 7.456, 21.802], [9.602, 9.087, 17.771], [8.396, 7.451, 23.321], [3.141, 3.953, 23.324], [4.785, 7.357, 19.637], [5.953, 3.955, 23.273], [2.232, 4.121, 19.449], [8.394, 3.953, 23.316], [1.991, 9.202, 22.898], [10.152, 3.949, 19.665], [0.699, 7.453, 23.265], [1.839, 9.7, 17.395], [10.348, 2.216, 17.694], [6.072, 5.844, 19.233], [5.209, 5.438, 17.423], [1.116, 2.29, 19.286], [0.742, 5.697, 21.308], [0.47, 5.41, 14.518], [1.992, 5.701, 22.896], [7.248, 5.703, 22.898], [2.459, 5.779, 17.502], [4.947, 2.31, 17.6], [9.202, 0.53, 15.9], [9.829, 0.454, 21.792], [3.464, 9.205, 21.512], [3.14, 0.454, 23.327], [3.465, 5.704, 21.51], [0.739, 2.201, 21.31], [8.395, 0.452, 23.319], [4.58, 0.454, 21.803], [9.983, 0.492, 19.62], [8.705, 7.207, 17.999], [0.745, 9.316, 19.156], [5.978, 8.969, 19.001], [4.581, 3.955, 21.801], [4.451, 9.183, 17.681], [3.636, 4.096, 17.9], [7.063, 0.144, 18.542], [0.741, 9.198, 21.31], [8.712, 2.202, 21.504], [1.993, 2.202, 22.896], [3.138, 7.453, 23.325], [1.087, 5.855, 19.204], [4.596, 2.375, 15.517], [5.36, 0.188, 13.248], [8.727, 6.55, 15.73], [1.072, 1.961, 15.431], [8.745, 0.261, 11.458], [9.756, 1.914, 13.446], [2.318, 5.784, 15.395], [7.779, 5.311, 18.317], [3.663, 0.688, 15.899], [9.167, 3.873, 15.805], [7.992, 2.868, 13.917], [2.012, 7.685, 19.078], [0.089, 5.443, 11.707], [3.334, 3.994, 15.821], [5.919, 6.648, 15.84], [6.254, 6.726, 13.738], [9.982, 8.816, 15.025], [6.809, 7.898, 17.173]]}, "run_times": ["melt and quench of 2 cells with the learned potential PET-MAD, 64 runs (162 atoms): 1,989 to 7,762 s each on 4 vCPUs (AMD EPYC, Intel Xeon).", "r²SCAN relaxation, 128 runs (162 atoms): 109 to 644 s each on 16 vCPUs (AMD EPYC, Intel Xeon).", "HSE06 single point, 4 runs (162 atoms): 524 to 730 s each on 16 vCPUs (AMD EPYC)."]}